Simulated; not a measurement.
{"material": "WSSe on PtSe₂", "family": "stacked monolayers of transition-metal dichalcogenides", "design": {"first": "PtSe2", "second": "WSSe"}, "what": "The band offsets of one monolayer on another. The barrier for an electron is the second sheet's conduction edge less the first's, and for a hole the first's valence edge less the second's. Where a sheet's two faces are of different elements, the one named last faces the other sheet. A polar sheet's free structure may be given either way up. No sheet's stability was tested. Structures are Cartesian, in Å.", "method": "Each free sheet is relaxed in r²SCAN+rVV10 within its structure type, after a rough relaxation in PBEsol. Its band edges against the vacuum are HSE06's, with r²SCAN's shift by spin–orbit coupling. A slightly strained common cell, relaxed in r²SCAN+rVV10, adds the dipole that joining makes. It stands for a twisted or incommensurate stack, on which the spacing and binding depend. The sheets' mixing of states and screening of each other are left out, as are excitons, and an alloy is one ordered cell. All is in VASP, without spin polarisation.", "check_against_measurements": {"summary": "Five measured barriers for electrons, all between dichalcogenides of Mo, W or Pt, were missed by 0.07 eV on average, and the difference between two that share a sheet by 0.13 eV, against 0.29 for predicting no change. Three are differences of excitons' energies that neglect their binding, so are probably too small (Baranowski 2017, Catanzaro 2023, Zhao 2024), one is converted from a valence offset (Li 2021, with Goryca 2019's gaps), and the only one from tunnelling spectra was missed by 0.26 eV (Zhang 2025). No polar sheet, no sheet of Zr, Hf or Pd, and no gap or binding energy was checked.", "properties": {"barrier for electrons": {"bar": "missed, with only five measured junctions and four independent changes, where it asks for six of each (their error in a change was 0.13 eV, against 0.29 for predicting none)", "least_change_taken_as_resolved": "0.3 eV"}}, "failed": {"barrier for holes": "an error in a change of 1.12 eV, against a bar of 0.35 and 1.07 for predicting no change, mostly through three doubtful measurements among nine"}}, "first": {"name": "PtSe2", "formula": "PtSe2", "structure_type": "octahedra, like CdI₂", "edges_against_the_facing_vacuum_eV": {"r2SCAN": {"valence": -5.928, "conduction": -4.34}, "HSE06": {"valence": -6.099, "conduction": -4.167}, "HSE06_with_spin_orbit_shift": {"valence": -5.895, "conduction": -4.154}}, "edges_in_this_cell's_zone": ["Γ", "0.49 Å⁻¹ from Γ"], "gap_eV": 1.741, "least_direct_gap_eV": 2.075, "vacuum_rise_from_far_to_facing_side_eV": 0.0, "before_relaxing": {"symbols": ["Se", "Pt", "Se"], "cell": [[3.6608, 0.0, 0.0], [-1.8304, 3.170346, 0.0], [0.0, 0.0, 16.888908]], "positions": [[-0.0, 2.113564, 7.0], [0.0, 0.0, 8.444454], [1.8304, 1.056782, 9.888908]]}, "relaxed": {"symbols": ["Se", "Pt", "Se"], "cell": [[3.688999, 0.0, 0.0], [-1.844499, 3.194767, 0.0], [0.0, 0.0, 16.65252]], "positions": [[-0.0, 2.129845, 7.0], [-0.0, 0.0, 8.32626], [1.844499, 1.064922, 9.65252]]}}, "second": {"name": "WSSe", "formula": "WSeS", "structure_type": "trigonal prisms, like MoS₂", "edges_against_the_facing_vacuum_eV": {"r2SCAN": {"valence": -5.272, "conduction": -3.432}, "HSE06": {"valence": -5.459, "conduction": -3.272}, "HSE06_with_spin_orbit_shift": {"valence": -5.229, "conduction": -3.325}}, "edges_in_this_cell's_zone": ["K", "K"], "gap_eV": 1.904, "least_direct_gap_eV": 1.904, "vacuum_rise_from_far_to_facing_side_eV": -0.709, "before_relaxing": {"symbols": ["S", "W", "Se"], "cell": [[3.1702, 0.0, 0.0], [-1.5851, 2.745474, 0.0], [0.0, 0.0, 17.387262]], "positions": [[0.0, 1.830316, 7.0], [0.0, 0.0, 8.583144], [0.0, 1.830316, 10.387262]]}, "relaxed": {"symbols": ["S", "W", "Se"], "cell": [[3.237731, 0.0, 0.0], [-1.618866, 2.803957, 0.0], [0.0, 0.0, 17.230382]], "positions": [[-0.0, 1.869305, 7.0], [-0.0, 0.0, 8.529773], [-0.0, 1.869305, 10.230382]]}}, "alignment": "type II, with electrons in PtSe₂ and holes in WSSe, 1.18 eV apart", "barriers_from_first_into_second_eV": {"electron": 0.725, "hole": -0.563}, "stack": {"principal_strains": [[0.0067, 0.0067], [-0.0066, -0.0066]], "spacing_A": 3.521, "rigid_binding_meV_per_A2": 16.18, "rise_of_second_sheet_by_the_dipole_eV": -0.104, "before_relaxing": {"symbols": ["Se", "Pt", "Se", "Se", "Pt", "Se", "Se", "Pt", "Se", "S", "W", "Se", "S", "W", "Se", "S", "W", "Se", "S", "W", "Se"], "cell": [[6.432641, 0.0, 0.0], [-3.216321, 5.570831, 0.0], [0.0, 0.0, 23.158902]], "positions": [[2.144214, 3.713887, 7.0], [0.0, 3.713887, 8.32626], [1.072107, 1.856944, 9.65252], [2.144214, 0.0, 7.0], [0.0, 0.0, 8.32626], [-2.144214, 3.713888, 9.65252], [-1.072107, 1.856944, 7.0], [3.216321, 1.856944, 8.32626], [4.288427, 1e-06, 9.65252], [0.31, 2.026943, 16.158902], [-1.29816, 2.955415, 14.629129], [0.31, 2.026943, 12.92852], [3.526321, 2.026943, 16.158902], [1.91816, 2.955415, 14.629129], [3.526321, 2.026943, 12.92852], [-1.29816, 4.812358, 16.158902], [0.31, 0.17, 14.629129], [-1.29816, 4.812358, 12.92852], [1.918161, 4.812358, 16.158902], [3.526321, 0.17, 14.629129], [1.918161, 4.812358, 12.92852]]}, "relaxed": {"symbols": ["Se", "Pt", "Se", "Se", "Pt", "Se", "Se", "Pt", "Se", "S", "W", "Se", "S", "W", "Se", "S", "W", "Se", "S", "W", "Se"], "cell": [[6.432641, 0.0, 0.0], [-3.216321, 5.570831, 0.0], [0.0, 0.0, 23.395736]], "positions": [[2.143526, 3.715629, 7.000088], [0.00023, 3.714348, 8.316094], [1.080321, 1.856695, 9.622084], [2.143304, -0.001431, 7.000481], [0.000286, -0.000332, 8.317031], [-2.146262, 3.70913, 9.627844], [-1.069263, 1.856802, 7.0], [3.217046, 1.857024, 8.310187], [4.283557, 0.005202, 9.626205], [0.309461, 2.027138, 16.395736], [-1.301139, 2.95686, 14.856415], [0.304142, 2.028419, 13.151998], [3.526273, 2.026458, 16.394341], [1.917661, 2.954262, 14.856669], [3.525207, 2.025746, 13.141756], [-1.297251, 4.812884, 16.39494], [0.309953, 0.169654, 14.857181], [-1.295827, 4.815367, 13.144712], [1.918758, 4.811697, 16.395048], [3.526949, 0.169994, 14.855349], [1.920993, 4.808982, 13.147338]]}}, "run_times": ["r²SCAN+rVV10 relaxation of a free sheet in VASP, on 9×9 k-points (3 atoms): 258 s on 16 vCPUs (Intel Xeon).", "r²SCAN and HSE06 bands of a free sheet in VASP, on 12×12 k-points (3 atoms): 101 s on 16 vCPUs (AMD EPYC).", "r²SCAN bands of a free sheet with spin–orbit coupling in VASP, on 24×24 k-points (3 atoms): 111 s on 16 vCPUs (AMD EPYC).", "r²SCAN+rVV10 relaxation of a free sheet in VASP, on 10×10 k-points (3 atoms): 328 s on 16 vCPUs (Intel Xeon).", "r²SCAN and HSE06 bands of a free sheet in VASP, on 18×18 k-points (3 atoms): 591 s on 16 vCPUs (AMD EPYC).", "r²SCAN bands of a free sheet with spin–orbit coupling in VASP, on 36×36 k-points (3 atoms): 524 s on 16 vCPUs (AMD EPYC).", "r²SCAN+rVV10 search for the stack's spacing in VASP, on 4×4 k-points (21 atoms): 723 s on 16 vCPUs (AMD EPYC).", "r²SCAN+rVV10 relaxation of the stack in VASP, on 4×4 k-points (21 atoms): 633 s on 16 vCPUs (Intel Xeon).", "r²SCAN+rVV10 energy and dipole of the stack in VASP, on 4×4 k-points (21 atoms): 140 s on 16 vCPUs (AMD EPYC).", "r²SCAN+rVV10 energy and dipole of the stack's lower sheet in VASP, on 4×4 k-points (9 atoms): 160 s on 16 vCPUs (Intel Xeon).", "r²SCAN+rVV10 energy and dipole of the stack's upper sheet in VASP, on 4×4 k-points (12 atoms): 205 s on 16 vCPUs (Intel Xeon)."]}